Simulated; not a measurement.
{"series": "Pb adatoms on faces of Ni", "what_changes": "the face", "about": "These values are gathered from the members' own records, and the series may have further members that aren't given here. A pair of members is compared in the methods that have both. The methods disagree on it if two put it in opposite orders, each by more than any stated margin, and it's otherwise too close to tell if one is within that margin. Signs are counted likewise. A percentage is null where the mean size is within the margin. Agreement between methods doesn't show that they're right.", "quantities": [{"quantity": "adsorption energy, in eV", "methods_and_checks": ["Plane-wave PAW in the DFT code. Sites and paths were searched on a learned potential that was corrected to each member's first method, and were converged in every semilocal one, while any hybrid's values are single points. An adsorption energy is from the clean slab and the free atom, and is negative where the atom binds. Against 26 measured adsorption energies of metal atoms, nearly all on metals, r²SCAN+rVV10's median error is 26% (0.53 eV; always guessing the measured median gives 15%), and it binds too strongly in 21. That misses our mark of 10%."], "members": [{"member": "Ni(100)", "RPBE": -3.657, "r²SCAN+rVV10": -4.459}, {"member": "Ni(111)", "RPBE": -3.418, "r²SCAN+rVV10": -4.134}], "agreement": {"margin": 0.02, "r²SCAN+rVV10 against RPBE": {"on_each_member's_sign": {"agree": 2, "disagree": 0}, "on_each_pair's_order": {"agree": 1, "disagree": 0}, "mean_difference": -0.759, "mean_absolute_difference_as_percent_of_the_mean_size": 21.5, "mean_absolute_difference_in_changes_between_members_as_percent_of_their_mean_size": 36.0}}}]}